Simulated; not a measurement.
{"formula": "Fe4CoSiB2", "space_group": "I4/mcm", "property": "magnetic moments under pressure", "method": {"name": "r²SCAN, from cells of slightly less and more volume with the shape and atoms relaxed, at 0 K", "program": "dft", "known_error": "In our tests of r²SCAN on three strongly magnetic metals, the net moment's fall with pressure was within 12% of the measured one in two of them, but three times too small in YFe₂, and in 29 crystals whose d ln m/d ln V was 1 or more, another meta-GGA found no magnetic order in half, and typically differed by a factor of two in the rest."}, "notes": ["The remaining notes are on the crystal's structure and ground state.", "r²SCAN puts the magnetic metals Cr, Fe and Co too low in energy beside many of their compounds, so one that has been made can seem unstable, most of all where that element is among its competing phases.", "r²SCAN can give a metal moments that are too large, or that the real one lacks, and can choose the wrong order."], "values": {"log_moment_slope_with_log_volume": 1.05, "hydrostatic_bulk_modulus_GPa": 209}, "structure": {"cell": {"a": 5.522, "c": 10.173}, "sites": [["Fe", "16l", 0.1661, 0.6661, 0.1396], ["Co", "4c", 0, 0, 0], ["Si", "4a", 0, 0, 0.25], ["B", "8h", 0.3792, 0.8792, 0]], "relaxed_in": "r²SCAN", "starting_structure": "a calculated one from the Materials Project"}, "ground_state": {"method": "r²SCAN", "program": "dft", "energy_above_hull_meV_per_atom": 82, "magnetic_order": "ferromagnetic"}, "notes_on_the_results": {"notes": ["With 2% less and more volume (steps of 0.02 in ln V), and the shape and atoms relaxed, in the same magnetic order, the pressure changes by +4.39 and −3.98 GPa, which is a bulk modulus of 209 GPa. Each 1% of volume changes a by 0.30% and c by 0.40%.", "The integral of the spin density's size, which is 1.47 μB per atom, changes by −2.09% when squeezed and by +2.09% when stretched, so d ln m/d ln V is 1.05. The net moment changes by −0.205 and +0.204 μB per formula unit."]}, "run_times": {"this_property": ["r²SCAN relaxation in a fixed cell, 5 runs (16 atoms, 600 k-points, spin-polarised): from 23 s to 28 s (both of those: 3 steps) on 16 vCPUs (AMD EPYC), summing to 2.1 min."]}}